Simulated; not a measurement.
{"formula": "LaAu3Ge2", "space_group": "C2/m", "property": "Mössbauer parameters", "of": {"nucleus": "197Au"}, "method": {"name": "r²SCAN", "program": "dft", "known_error": "Those of linear gold(I) were 11 to 38% too small, and those of square-planar gold(III) up to 1.9 mm/s off, most of all where the measured one is near zero."}, "notes": ["Spin–orbit coupling is left out, which can move the gradients at and beside Au. In our tests it moved some heavy elements' by next to nothing, and Bi's in Bi₂Se₃ by over half.", "Where the asymmetry is near 1, the signs and Vzz's axis say little.", "The line was fitted to shifts from −1.47 to +2.45 mm/s, so one outside that range may be further off."], "values": {"sites": {"Au1": {"isomer_shift_mm_per_s": null, "quadrupole_splitting_mm_per_s": 1.67, "Vzz_1e21_V_per_m2": 15.6, "asymmetry": 0.26, "Vzz_axis": "at 78° to its shortest bond (to Ge)"}, "Au2": {"isomer_shift_mm_per_s": null, "quadrupole_splitting_mm_per_s": -2.06, "Vzz_1e21_V_per_m2": -17.4, "asymmetry": 0.85, "Vzz_axis": "along b"}, "Au3": {"isomer_shift_mm_per_s": null, "quadrupole_splitting_mm_per_s": 1.22, "Vzz_1e21_V_per_m2": 11.3, "asymmetry": 0.31, "Vzz_axis": "towards a neighbouring Ge"}, "Au4": {"isomer_shift_mm_per_s": null, "quadrupole_splitting_mm_per_s": 1.57, "Vzz_1e21_V_per_m2": 14.1, "asymmetry": 0.56, "Vzz_axis": "along b"}, "Au5": {"isomer_shift_mm_per_s": null, "quadrupole_splitting_mm_per_s": 1.09, "Vzz_1e21_V_per_m2": 10.3, "asymmetry": 0.08, "Vzz_axis": "along b"}}}, "structure": {"cell": {"a": 16.993, "b": 4.494, "c": 10.131, "beta": 104.65}, "sites": [["La", "2a", 0, 0, 0], ["La", "4i", 0.1717, 0, 0.7067], ["Au", "2d", 0, 0.5, 0.5], ["Au", "4i", 0.015, 0, 0.3423], ["Au", "4i", 0.1919, 0, 0.363], ["Au", "4i", 0.3384, 0, 0.0576], ["Au", "4i", 0.3788, 0, 0.8092], ["Ge", "4i", 0.1965, 0, 0.1], ["Ge", "4i", 0.3415, 0, 0.5321], ["Ge", "4i", 0.4758, 0, 0.2259]], "relaxed_in": "r²SCAN", "starting_structure": "a calculated one from the Alexandria database"}, "ground_state": {"method": "r²SCAN", "program": "dft", "energy_above_hull_meV_per_atom": 15, "magnetic_order": "none"}, "notes_on_the_results": {"notes": ["The parameters are for atoms at rest. Velocities are for the γ ray of 77.3 keV. The splitting has the sign of eQVzz, for the ground level's tabulated quadrupole moment Q of +547 mb (Stone, IAEA, INDC(NDS)-0833, 2021). A site's number counts its element's sites in the structure's order.", "At Au1 the isomer shift comes out as +1.57 mm/s.", "At Au2 the isomer shift comes out as +2.94 mm/s.", "At Au3 the isomer shift comes out as +2.78 mm/s.", "At Au4 the isomer shift comes out as +3.24 mm/s.", "At Au5 the isomer shift comes out as +2.03 mm/s.", "By Löwdin's projections in the DFT code, Au1's d orbitals hold 9.62 electrons, and dxy + dx²−y² − (dxz + dyz)/2 − dz² is +0.02, with z along the axis of Vzz; Au2's d orbitals hold 9.63 electrons, and dxy + dx²−y² − (dxz + dyz)/2 − dz² is +0.07, with z along the axis of Vzz; Au4's d orbitals hold 9.56 electrons, and dxy + dx²−y² − (dxz + dyz)/2 − dz² is −0.02, with z along the axis of Vzz. These counts move charge from anions to cations, so they compare only between sites with like neighbours, and to about 0.03 electron. A positive imbalance makes Vzz more positive, but uneven p orbitals, which aren't counted, often outweigh it.", "The isomer shift is against a source in Pt, from the density at the nucleus by a straight line that is fitted to the measured shifts of 12 sites. It misses those by nearly a fifth of their range, so the shift isn't given as a value."]}, "run_times": {"this_property": ["r²SCAN single point with electric field gradients (18 atoms, 540 k-points): 1.8 min on 16 vCPUs (Intel Xeon).", "r²SCAN single point with electric field gradients on a coarser k-mesh as a check (18 atoms, 270 k-points): 71 s on 4 vCPUs (Intel Xeon).", "r²SCAN single point (18 atoms, 270 k-points): 55 s on 16 vCPUs (Intel Xeon).", "Together these used 47 vCPU-minutes."]}}